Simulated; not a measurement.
{"formula": "SrCaV(PO4)2", "space_group": "P-1", "property": "altermagnetism and spin splitting", "method": {"name": "r²SCAN+U (U = 1 eV on V)", "program": "dft", "known_error": "Its classing of a given order agreed with a second analysis for all 137 antiferromagnets in our tests, so it is as sure as the calculated order and structure."}, "notes": ["The remaining notes are on the crystal's structure and ground state.", "In our tests on oxides, the gap in r²SCAN with a U missed measured ones by 0.5 eV on average, and was about as often too wide as too narrow.", "r²SCAN+U can choose the wrong magnetic order, or give one to a crystal that really has none."], "structure": {"cell": {"a": 5.669, "b": 6.832, "c": 9.48, "alpha": 109.39, "beta": 101.53, "gamma": 97.84}, "sites": [["Sr", "2i", 0.2256, 0.1981, 0.4365], ["Ca", "2i", 0.5218, 0.4288, 0.1664], ["V", "2i", 0.1438, 0.8541, 0.0612], ["P", "2i", 0.1236, 0.5856, 0.2795], ["P", "2i", 0.3457, 0.032, 0.7976], ["O", "2i", 0.0965, 0.4178, 0.1162], ["O", "2i", 0.1004, 0.4602, 0.6597], ["O", "2i", 0.1386, 0.965, 0.8693], ["O", "2i", 0.1563, 0.8061, 0.2689], ["O", "2i", 0.2384, 0.0165, 0.6341], ["O", "2i", 0.361, 0.5649, 0.3821], ["O", "2i", 0.4605, 0.1094, 0.1998], ["O", "2i", 0.4975, 0.2597, 0.9088]], "relaxed_in": "r²SCAN+U (U = 1 eV on V)", "starting_structure": "a calculated one from the Materials Project"}, "values": {"is_altermagnet": false, "largest_spin_moment_within_a_sphere_μB": 2.23}, "ground_state": {"method": "r²SCAN+U", "program": "dft", "energy_above_hull_meV_per_atom": 29, "magnetic_order": "antiferromagnetic"}, "notes_on_the_results": {"notes": ["In the calculated order, spins are opposed in all of the V–V pairs at 3.11 Å. The real crystal's pattern can be another.", "It isn't an altermagnet, since a translation takes one spin's atoms to the other's, which makes the two spins' bands the same at every k-point. None of the orders that were searched is one."]}}